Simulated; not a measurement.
{"formula": "WSe2", "space_group": "P6_3/mmc", "property": "a dopant's or impurity's charge states, levels and formation energy", "of": {"defect": "interstitial Ni"}, "series": ["Guests between the atoms in WSe2 (P6_3/mmc)", "Ni between the atoms in different crystals"], "results": {"r²SCAN+rVV10": {"method": {"name": "r²SCAN+rVV10 supercell at one k-point, searched from several starting structures in PBEsol, corrected for its size, and set against HSE06's band edges, with the energies of the states that are stable or nearly so from a larger supercell of 114 atoms at four k-points", "program": "VASP 6.6.1 for the supercells and the alignment of the band edges, and our DFT code for the host's permittivities, gap in HSE06 and competing phases, with our own scripts for the search, the relaxations and the size correction", "known_error": "As it's run here, against 10 measured levels of interstitials (all in Si or Ge), this method was 0.08 eV off on average, or 7% of the gap (18% at worst), where guessing mid-gap is 27% off. Any that it didn't find in the gap (2) count as at its edge. That passed our mark. The tests of the method as it's run here weren't blind: the calculation, and our rules for which values count, were refined after results on those cases had been seen, though nothing was fitted to them. Formation energies were checked only for 8 interstitial 3d metals in Si, and were 0.43 eV (16%) from measured ones on average, and mostly too low.", "formation_energies": "They are VASP's, all raised by 0.03 eV, which is our DFT code's difference from it on single points at a charge of 0, each with its own elements. That is because VASP's PAW files here are lighter."}, "values": {"host_band_gap_in_HSE06_eV": 1.5, "stable_charges": [1, 0], "further_charges_may_be_stable": true, "transition_levels": [{"charges": "+1/0", "above_valence_band_eV": 0.16, "below_conduction_band_eV": 1.34}], "formation_energy_with_fermi_level_at_valence_band_top_eV": {"+1": 0.98, "0": 1.14}, "formation_energy_with_fermi_level_in_mid_gap_eV": 1.14, "growth_for_these_energies": {"favours_the_defect": "most", "chemical_potentials_from_elements_at_0_K_eV": {"Ni": 0.0}, "in_equilibrium_with": ["elemental Ni"]}, "unpaired_electrons": {"+1": 1, "0": 0}, "capture_of_a_carrier": {"check_of_the_relaxation_energy": {"method": "r²SCAN+rVV10 in VASP, on its own structures, corrected for each cell's size", "in_the_first_supercell_at_one_k_point_eV": 0.03, "in_114_atoms_with_four_k_points_eV": 0.04}, "charge_before": 1, "captures": "electron", "zero_phonon_line_eV": 1.34, "relaxation_energy_eV": 0.03, "mean_phonon_energy_meV": null, "huang_rhys_factor": null, "classical_barrier_to_nonradiative_capture_eV": null, "emission_peak_if_radiative_eV": 1.32, "emission_width_at_300_K_eV": 0.09}}, "bader_charges": {"method": "Bader's partition of r²SCAN+rVV10's density in our DFT code, on VASP's structures and spins, in units of e. They are usually much smaller than formal charges.", "by_the_cell's_charge": {"+1": {"guest": 0.32, "nearest_neighbours": [{"element": "W", "count": 1, "mean_charge": 1.14, "in_the_perfect_crystal": 1.17}, {"element": "Se", "count": 4, "mean_charge": -0.6, "in_the_perfect_crystal": -0.59}]}, "0": {"guest": 0.21, "nearest_neighbours": [{"element": "W", "count": 1, "mean_charge": 1.13, "in_the_perfect_crystal": 1.17}, {"element": "Se", "count": 4, "mean_charge": -0.61, "in_the_perfect_crystal": -0.59}]}}}, "second_code": {"method": "Our DFT code repeated the stable states in r²SCAN+rVV10 as single points on VASP's structures and spins, with its own PAW files and its own energies of the elements. It then searched each for a lower electronic state, with the spin free and the atoms held. The structures, the band edges, any change in a larger supercell and any hydrogen-like estimate are taken from the first calculation, so those aren't checked.", "levels_above_valence_band": {"(+1/0)": {"VASP_eV": 0.16, "dft_eV": 0.17, "difference_as_percent_of_the_gap": 0.6}}, "formation_energy_from_the_elements_in_mid_gap": {"VASP_eV": 1.11, "dft_eV": 1.14, "difference_as_percent": 2.7}, "search_by_charge": {"+1": "It found no state more than 0.05 eV lower.", "0": "It found no state more than 0.05 eV lower."}}, "g0w0": {"method": "Our DFT code ran G₀W₀ from r²SCAN, without spin–orbit coupling, on the host's own cell, with a k-mesh of 5×5×2, and on the defect's closed shells, with the supercell's 54 sites and one k-point. A closed shell's quasiparticle gives the level with the atoms held, and our own code corrects that for the cell's size, taking its charge as a point. It also adds the change that treating the layers as dielectric slabs makes to r²SCAN+rVV10's level in that cell. VASP's energy of the relaxation that follows is added where an electron leaves, and subtracted where one arrives. A level that takes several electrons at once is the mean of its steps. These levels weren't converged in the cell's size or checked against measurements, and a d or f level can depend strongly on the functional from which G₀W₀ starts.", "host's_gap_eV": 1.48, "levels": {"(+1/0)": {"r²SCAN+rVV10's_level_as_percent_of_HSE06's_gap": 11, "G₀W₀'s_level_above_its_valence_band_eV": 0.1, "as_percent_of_its_gap": 6, "steps": [{"from_charge": 0, "to_charge": 1, "G₀W₀'s_level_with_the_atoms_held_eV": 0.09, "r²SCAN+rVV10's_relaxation_energy_eV": 0.04, "change_in_a_larger_supercell_eV": -0.03}]}}}}, "HSE06": {"method": {"name": "HSE06 supercell at one k-point, with the atoms relaxed from where r²SCAN+rVV10 left them after a search in PBEsol, and also from where the other hybrid did, and corrected for its size, with r²SCAN+rVV10's changes of energy in a larger supercell of 114 atoms at four k-points", "program": "Our DFT code, after the semilocal runs in VASP 6.6.1, with our own scripts for the search, the relaxations and the size correction", "known_error": "As it's run here, against 9 measured levels of interstitials (all in Si or Ge), this method was 0.13 eV off on average, or 12% of the gap (28% at worst), where guessing mid-gap is 26% off. Any that it didn't find in the gap (2) count as at its edge. That missed our pass mark, since it lacked over a fifth of the levels. It gave no value for 1 more. The tests of the method as it's run here weren't blind: the calculation, and our rules for which values count, were refined after results on those cases had been seen, though nothing was fitted to them."}, "values": {"host_band_gap_eV": 1.51, "stable_charges": [1, 0], "further_charges_may_be_stable": true, "transition_levels": [{"charges": "+1/0", "above_valence_band_eV": 0.51, "below_conduction_band_eV": 1.0}], "capture_of_a_carrier": {"check_of_the_relaxation_energy": {"method": "r²SCAN+rVV10 in VASP, on its own structures, corrected for each cell's size", "in_the_first_supercell_at_one_k_point_eV": 0.03, "in_114_atoms_with_four_k_points_eV": 0.04}, "charge_before": 1, "captures": "electron", "zero_phonon_line_eV": 1.0, "relaxation_energy_eV": 0.16, "mean_phonon_energy_meV": 25, "huang_rhys_factor": 6.5, "classical_barrier_to_nonradiative_capture_eV": 1.07, "emission_peak_if_radiative_eV": 0.84, "emission_width_at_300_K_eV": 0.23}}}, "DD-RSH-CAM": {"method": {"name": "DD-RSH-CAM supercell at one k-point, with the atoms relaxed from where r²SCAN+rVV10 left them after a search in PBEsol, and also from where the other hybrid did, and corrected for its size, with r²SCAN+rVV10's changes of energy in a larger supercell of 114 atoms at four k-points", "program": "Our DFT code, after the semilocal runs in VASP 6.6.1, with our own scripts for the search, the relaxations and the size correction", "known_error": "As it's run here, against 9 measured levels of interstitials (all in Si or Ge), this method was 0.23 eV off on average, or 20% of the gap (54% at worst), and mostly too high, where guessing mid-gap is 26% off. Any that it didn't find in the gap (2) count as at its edge. That missed our pass mark, since it lacked over a fifth of the levels. It gave no value for 1 more. The tests of the method as it's run here weren't blind: the calculation, and our rules for which values count, were refined after results on those cases had been seen, though nothing was fitted to them."}, "values": {"host_band_gap_eV": 1.51, "stable_charges": null, "transition_levels": [{"charges": "+2/+1", "above_valence_band_eV": null, "below_conduction_band_eV": null}, {"charges": "+1/0", "above_valence_band_eV": null, "below_conduction_band_eV": null}]}}}, "formation_energy_from_the_elements_in_mid_gap": {"about": "The guest comes from its element at 0 K, and any atom that it replaces returns to its own, so no compound limits their chemical potentials. The Fermi level is in the middle of HSE06's gap, and each method has its own lowest charge there. The elements have r²SCAN's structures and magnetic orders in each method, but for weak moments and moves worth under 0.05 eV, and any change that r²SCAN found in a larger supercell is added in each. Unless it's noted otherwise, the r²SCAN and rev-vdW-DF2 values are VASP's, shifted by our DFT code's difference from it on single points in r²SCAN. The HSE06 value comes from the same code and supercells as its levels, with no dispersion forces. The rev-vdW-DF2 value comes from single points in VASP on r²SCAN's structures and spins, at each charge within 0.5 eV of the lowest in r²SCAN. HSE06's and rev-vdW-DF2's formation energies haven't been checked against measurements. HSE06's value rests on elemental Ni, and a hybrid is poorly suited to a magnetic metal.", "r²SCAN+rVV10": {"program": "VASP, shifted towards our DFT code", "charge": 0, "energy_eV": 1.14}, "HSE06": {"program": "our DFT code", "charge": 0, "energy_eV": 1.11, "by_charge_with_fermi_level_at_valence_band_top_eV": {"+1": 0.6, "0": 1.11}}, "rev-vdW-DF2": {"program": "VASP, shifted towards our DFT code", "charge": 0, "energy_eV": 1.12}, "agreement": {"on_the_sign": "they agree", "spread_eV": 0.03, "spread_as_percent_of_the_mean_size": 3}}, "explaining_quantities": {"about": "These are for the first supercell, and the charges that came out stable, except those whose energy is only an estimate. Each functional relaxes from the last one's structure, and stops once it's predicted to gain under 8 meV more (16 in r²SCAN, after its first step), so distances may be a few hundredths of an Å off its own minimum, or still the last one's. One k-point can split bonds that should be equal, by as much as 6% for a soft centre in a narrow gap, and so a splitting of that size doesn't show a real distortion. A guest's move off its site may be false too. Orbitals are Kohn–Sham ones at the supercell's one k-point, which misses the band edges, and count from that functional's own valence-band top with no correction for the cell's charge, so they aren't transition levels. The nearest atoms needn't all be bonded.", "host_band_edges_on_r²SCAN+rVV10's_structure_with_the_mean_potentials_aligned": {"r²SCAN+rVV10": {"valence_band_top_eV": 0.0, "conduction_band_bottom_eV": 1.12}, "HSE06": {"valence_band_top_eV": -0.2, "conduction_band_bottom_eV": 1.3}}, "host_static_permittivity_in_r²SCAN_principal_values": [6.3, 14.6, 14.6], "r²SCAN+rVV10": {"moments_and_shares": "within VASP's atomic spheres", "by_charge": {"+1": {"nearest_atoms_Å": {"Se": [2.24, 2.25, 2.26, 2.26], "W": [2.69]}, "largest_move_of_a_host_atom_Å": 0.1, "the_cell's_moment_μB": 1, "moment_on_the_guest_μB": 0.43, "highest_filled_orbital": {"eV": -0.22, "percent_on_the_guest": 8}, "lowest_empty_orbital": {"eV": 0.11, "percent_on_the_guest": 33}}, "0": {"no_atom_moved_in_this_functional": true, "nearest_atoms_Å": {"Se": [2.24, 2.25, 2.26, 2.27], "W": [2.65]}, "largest_move_of_a_host_atom_Å": 0.13, "the_cell's_moment_μB": 0, "highest_filled_orbital": {"eV": 0.05, "percent_on_the_guest": 28}, "lowest_empty_orbital": {"eV": 1.47, "percent_on_the_guest": 2}}}}, "HSE06": {"moments_and_shares": "Hirshfeld's and Voronoi's, in our DFT code", "by_charge": {"+1": {"nearest_atoms_Å": {"Se": [2.28, 2.32, 2.32, 2.32], "W": [2.81]}, "largest_move_of_a_host_atom_Å": 0.14, "the_cell's_moment_μB": 1, "moment_on_the_guest_μB": 0.82, "highest_filled_orbital": {"eV": -0.29, "percent_on_the_guest": 1}, "lowest_empty_orbital": {"eV": 1.24, "percent_on_the_guest": 33}}, "0": {"no_atom_moved_in_this_functional": true, "nearest_atoms_Å": {"Se": [2.25, 2.26, 2.26, 2.27], "W": [2.65]}, "largest_move_of_a_host_atom_Å": 0.13, "the_cell's_moment_μB": 0, "highest_filled_orbital": {"eV": 0.02, "percent_on_the_guest": 21}, "lowest_empty_orbital": {"eV": 1.88, "percent_on_the_guest": 2}}}}, "DD-RSH-CAM": {"moments_and_shares": "Hirshfeld's and Voronoi's, in our DFT code", "by_charge": {"+2": {"is_settled": false, "nearest_atoms_Å": {"Se": [2.53, 2.54, 2.54, 2.55, 2.55, 2.56]}, "largest_move_of_a_host_atom_Å": 0.06, "the_cell's_moment_μB": 2, "moment_on_the_guest_μB": 1.75, "highest_filled_orbital": {"eV": -0.29, "percent_on_the_guest": 0}, "lowest_empty_orbital": {"eV": 1.35, "percent_on_the_guest": 13}}, "+1": {"is_settled": false, "nearest_atoms_Å": {"Se": [2.3, 2.35, 2.36, 2.36], "W": [2.86]}, "largest_move_of_a_host_atom_Å": 0.19, "the_cell's_moment_μB": 1, "moment_on_the_guest_μB": 0.95, "highest_filled_orbital": {"eV": -0.28, "percent_on_the_guest": 1}, "lowest_empty_orbital": {"eV": 1.63, "percent_on_the_guest": 10}}, "0": {"is_settled": false, "nearest_atoms_Å": {"Se": [2.31, 2.32, 2.33, 2.33], "W": [2.77]}, "largest_move_of_a_host_atom_Å": 0.14, "the_cell's_moment_μB": 0, "moment_on_the_guest_μB": -0.85, "highest_filled_orbital": {"eV": 1.24, "percent_on_the_guest": 11}, "lowest_empty_orbital": {"eV": 1.87, "percent_on_the_guest": 2}}}}}, "structure": {"host": {"relaxed_in": "r²SCAN+rVV10", "relaxed_by": "our DFT code", "cell": {"a": 3.3, "c": 13.151}, "sites": [["W", "2c", "1/3", "2/3", 0.25], ["Se", "4f", "1/3", "2/3", 0.6234]], "starting_structure": "a measured one from the Crystallography Open Database"}, "defect_in_r²SCAN+rVV10": {"supercell_vectors_Å": [[9.9, 0.0, 0.0], [4.95, 8.574, 0.0], [0.0, 0.0, 13.151]], "the_16_nearest_atoms_from_the_guest_by_charge_Å": {"+1": [["Se", 0.01, 0.0, -2.24], ["Se", -1.72, -0.99, 1.05], ["Se", 0.01, 2.0, 1.05], ["Se", 1.74, -0.99, 1.05], ["W", 0.0, 0.0, 2.69], ["Se", -3.3, 0.0, -2.18], ["Se", 0.01, -3.81, 1.07], ["Se", -1.65, -2.86, -2.18], ["Se", -3.29, 1.91, 1.07], ["Se", -1.64, 2.87, -2.18], ["Se", 1.66, -2.86, -2.18], ["Se", 1.66, 2.86, -2.18], ["Se", 3.31, 0.0, -2.18], ["Se", 3.31, 1.91, 1.07], ["W", -1.66, 2.86, 2.73], ["W", -3.31, 0.01, 2.74]], "0": [["Se", -1.73, -1.0, 1.01], ["Se", 0.02, 0.0, -2.25], ["Se", 0.03, 2.02, 1.0], ["Se", 1.77, -0.99, 1.01], ["W", 0.02, 0.0, 2.65], ["Se", -3.28, 1.92, 1.05], ["Se", 0.03, -3.8, 1.05], ["Se", -3.28, 0.0, -2.22], ["Se", -1.63, -2.85, -2.22], ["Se", -1.63, 2.87, -2.22], ["Se", 1.67, -2.86, -2.22], ["Se", 3.33, 1.92, 1.05], ["Se", 1.67, 2.86, -2.22], ["Se", 3.32, 0.0, -2.22], ["W", -3.29, 0.02, 2.72], ["W", -1.64, 2.86, 2.72]]}}}, "notes": {"on all the methods": ["Charges from +4 to 0 were calculated, in a supercell of 54 atoms whose images lie 9.9 Å apart. There, at one mean-value k-point, away from Γ, VASP relaxed 64 defect structures with PBEsol, and then, with r²SCAN+rVV10, the best at each charge that the defect held. A relaxation stops, often at its first step in the second functional, once it is predicted to gain under 4 meV more in the first or 8 meV in the second (16 after its first step), and that gain is counted. One that runs out of steps may have up to 50 meV left. The size correction (after Kumagai and Oba) uses a static permittivity of 6.4 to 14.6 by axis. That correction takes the crystal as uniform, and served for the search's comparisons of sites, structures and spins in PBEsol and r²SCAN+rVV10, and for relaxation energies. For the formation energies and levels it was then replaced, in each functional and supercell, by a like correction for a Gaussian charge in a stack of dielectric slabs, one for each layer, with 0.7 Å of vacuum between them and the same overall permittivities. That includes a dipole across the nearest gap between layers, whose size was matched to the far atoms' potentials. None of the tests against measurements used the slabs. Of the structures in PBEsol, 36 began from random places, at charges of +2, +1 and 0, and ten of these came to no usable end. Where PBEsol left other forms near the best there, the lowest few were relaxed in r²SCAN+rVV10 too. Last, four in PBEsol began from the best structure of a nearby charge. That stage found no clearly lower state that is counted.", "Only its likeliest places and some random ones were calculated, so a lower one may have been missed.", "A guest that takes a host atom's site, and leaves that atom between the others, can count as this defect too, but the search often misses such forms. The values aren't compared with those of the two as separate defects, which may cost less.", "Only the nearest neighbours are listed, so longer bonds may be left out.", "Every value leaves out spin–orbit coupling, which in r²SCAN+rVV10 narrows the host's gap by 0.08 eV (7%).", "The host was relaxed with its symmetry kept. On a coarser k-mesh that both codes took, VASP's gap with the supercell's PAW files differs from our DFT code's in HSE06 by +0.019 eV (+1.3%), and in DD-RSH-CAM by +0.040 eV (+2.7%).", "DD-RSH-CAM's share of exact exchange comes from the electronic permittivity in r²SCAN, and wasn't made self-consistent. Fitted to the screening in the random-phase approximation on r²SCAN's bands, its inverse range is 1.36 Å⁻¹.", "The search can still miss a lower structure. In 91 settled defects of a random sample, twelve further random starting structures at each charge that they held lowered the least energy at some Fermi level by over 0.1 eV in 11, in r²SCAN's first supercell. The median of those falls was 0.4 eV (17% of the gap), and the largest 1.9 eV. Counting unstable charges too, 27 of 424 states fell by over 0.1 eV. This record's values include no such further random structures.", "To scale any error here, 0.1 eV is 6.7% of this crystal's gap in HSE06. The tests and other runs of ours that the methods' notes cite mostly used earlier builds of the programs."], "on r²SCAN+rVV10": ["Aligned by the mean electrostatic potential, HSE06's valence-band top lies 0.20 eV below r²SCAN+rVV10's, and its conduction-band bottom 0.18 eV above r²SCAN+rVV10's, whose gap is 1.12 eV with the supercell's settings. Unless it is said below, a deep level stays put while those edges move, so its depth changes by that edge's shift.", "With r²SCAN+rVV10, VASP also relaxed the states that are stable or nearly so in a larger supercell, of 114 atoms whose images lie 14.4 Å apart, and corrected them likewise. That changed their energies by +0.01 eV at +1 and −0.02 eV at 0. In that cell they and the perfect crystal were last relaxed with four k-points in place of one, which by itself changed their energies by up to 0.01 eV. The results include those changes, while the structures and the relaxation that follows a capture are the first cell's. Any other charge takes the change of the nearest one that was repeated. Counting from the valence-band top, the first cell alone gave (+1/0) at 0.19 eV.", "At a charge of +1, with one unpaired electron and 39% of the atoms' spin on one Ni, it has 4 Se at 2.25 Å and 1 W at 2.69 Å. At a charge of 0, it has 4 Se at 2.24 to 2.27 Å and 1 W at 2.65 Å.", "At a charge of +1 the defect can capture an electron from the conduction-band bottom, which frees 1.34 eV. The atoms then move, by 1.1 amu^½ Å in mass-weighted distance, and give 0.03 eV to phonons, so the emission peaks at 1.32 eV. They relax too little within the cell for the phonons' energy to be told from noise, but by a classical estimate the band is 0.09 eV wide at half its height at 300 K. As it came, that energy is 27 meV, for a Huang–Rhys factor of 1.0, which is only for information. The two states' parabolas cross 16.1 eV up, which is the classical barrier to capture without light. Any error in HSE06's gap passes into these energies. This isn't the light of a transition within Ni's own d or f shells, which wasn't calculated. With so little relaxation the barrier can't be told from noise either. In our tests of an earlier version of this method in GaN, emission peaks were 0.15 to 0.9 eV too low, or 4 to 26% of its gap.", "Each layer's mean position in its plane was held, since in a supercell one defect can make whole layers slide, as it couldn't in a large crystal. Where Ni has a partly filled d or f shell, its levels are less sure, since r²SCAN misplaces such a shell. No run was made at a negative charge, since the search stops where PBEsol shows no level of the defect's own for more electrons, so such a state isn't ruled out.", "At a charge of +2, where it isn't stable, the last carriers may be the band's own, which only so small a cell holds near the defect. The level (+1/0) lies inside r²SCAN's own valence band, and would leave the gap if it moved with that edge to HSE06's.", "The chemical potentials rest on energies at 0 K in r²SCAN+rVV10, by our DFT code, of the elements, the host and any competing phases, each relaxed within its symmetry and searched for lower magnetic states in small cells. Those phases were picked from lists of known and predicted crystals by earlier calculations and learned potentials' estimates, so one may have been missed. Unmeasured cells that seem to be only the host with a little of the guest weren't counted."], "on HSE06": ["Our DFT code then relaxed the perfect cell and four of the defect's structures in HSE06, on the same lattice but without dispersion forces. The perfect cell's atoms moved by up to 0.01 Å, which gained 0.03 eV, and the defect's structures were given the same moves beforehand. The valence-band top and the gap of 1.51 eV are HSE06's by our DFT code for the crystal's own cell, whose atoms were relaxed likewise, but on a k-mesh and with its symmetry kept. That widened the gap by 0.01 eV.", "At each structure's end our DFT code searched for a lower electronic state, with the net spin free. The atoms were held in that search, so it can miss a state that is lower only once they have moved. For the states that count it found none more than 0.03 eV lower.", "At a charge of 0 the defect was also relaxed from the structure and spin that it has in DD-RSH-CAM, which gave no clearly lower state that it holds tightly.", "With r²SCAN+rVV10, VASP also relaxed the states that are stable or nearly so in a larger supercell, of 114 atoms whose images lie 14.4 Å apart, and corrected them likewise. That changed their energies by +0.01 eV at +1 and −0.02 eV at 0. In that cell they and the perfect crystal were last relaxed with four k-points in place of one, which by itself changed their energies by up to 0.01 eV. HSE06 wasn't run in that cell, and its energies at those charges are given the same changes. Any other charge takes the change of the nearest one that was repeated.", "As the Fermi level rises through the gap, the defect's charge goes from +1 to 0. (+1/0) lies 0.51 eV above the valence-band top and 1.00 eV below the conduction-band bottom. No negative state was found to be stable in the gap.", "Counting from the valence-band top, the study from r²SCAN+rVV10's energies, in HSE06's gap of 1.50 eV on r²SCAN's structure, has (+1/0) at 0.16 eV.", "At a charge of +1, with one unpaired electron and 68% of the atoms' spin on one Ni, it has 4 Se at 2.28 to 2.32 Å. At a charge of 0, it has 4 Se at 2.26 Å and 1 W at 2.65 Å.", "The defect's own relaxation in HSE06 gained 0.01 eV at +2, 0.10 eV at +1 and 0.00 eV at 0.", "At a charge of +1 the defect can capture an electron from the conduction-band bottom, which frees 1.00 eV. The atoms then move, by 2.9 amu^½ Å in mass-weighted distance, and give 0.16 eV to phonons, so the emission peaks at 0.84 eV. By the forces that set off that motion, the phonons' mean energy is 25 meV, and so the Huang–Rhys factor is 6.5. That makes the band 0.15 eV wide at half its height in the cold, and 0.23 eV at 300 K. The two states' parabolas cross 1.1 eV up, which is the classical barrier to capture without light. Any error in HSE06's gap passes into these energies. Stiff modes rule the phonons' mean energy, so the Huang–Rhys factor is a lower bound. This isn't the light of a transition within Ni's own d or f shells, which wasn't calculated. This hybrid's light, as it's calculated here, wasn't checked against measurement.", "Each layer's mean position in its plane was held, since in a supercell one defect can make whole layers slide, as it couldn't in a large crystal. Where Ni has a partly filled d or f shell, its levels are less sure, since its starting structures and spins come from semilocal functionals, and a hybrid too can misplace such a shell. No run was made at a negative charge, since the search stops where PBEsol shows no level of the defect's own for more electrons, so such a state isn't ruled out."], "on DD-RSH-CAM": ["Our DFT code then relaxed the perfect cell and four of the defect's structures in DD-RSH-CAM, on the same lattice but without dispersion forces. The perfect cell's atoms moved by up to 0.01 Å, which gained 0.02 eV, and the defect's structures were given the same moves beforehand. The valence-band top and the gap of 1.51 eV are DD-RSH-CAM's by our DFT code for the crystal's own cell, whose atoms were relaxed likewise, but on a k-mesh and with its symmetry kept. That widened the gap by 0.01 eV. DD-RSH-CAM's share of exact exchange falls from 100% at short range to 8% at long range, which is the inverse of the crystal's electronic permittivity, and is half way between at 0.4 Å. Where a band edge is made of d levels whose shell isn't full, DD-RSH-CAM's gap can be far too wide: by 1 to 3 eV in the monoxides from MnO to NiO (Liu et al., 2020, J. Phys.: Condens. Matter 32, 015502). In our tests it is 0.7 eV too wide in TiO₂, whose shell is empty, and in LiCoO₂, whose cobalt has no moment, it is 6.5 eV where HSE06 gives 4.2.", "At a charge of +1 the relaxation missed a lower structure, that of the next charge, so its levels aren't settled.", "At each structure's end our DFT code searched for a lower electronic state, with the net spin free. The atoms were held in that search, so it can miss a state that is lower only once they have moved. At a charge of 0 the state that counts is that search's, with opposed moments and no net spin, and lies 0.37 eV below the state with no net spin from which the search began, which is part of its gain on relaxing.", "At a charge of 0 the defect was also relaxed from the structure and spin that it has in HSE06, which gave no clearly lower state that it holds tightly.", "With r²SCAN+rVV10, VASP also relaxed the states that are stable or nearly so in a larger supercell, of 114 atoms whose images lie 14.4 Å apart, and corrected them likewise. That changed their energies by +0.01 eV at +1 and −0.02 eV at 0. In that cell they and the perfect crystal were last relaxed with four k-points in place of one, which by itself changed their energies by up to 0.01 eV. DD-RSH-CAM wasn't run in that cell, and its energies at those charges are given the same changes. Any other charge takes the change of the nearest one that was repeated.", "As the Fermi level rises through the gap, the defect's charge seems to go from +2 to +1, then 0. (+2/+1) isn't settled, and came out 0.48 eV above the valence-band top and 1.03 eV below the conduction-band bottom. (+1/0) isn't settled, and came out 1.32 eV above the valence-band top and 0.19 eV below the conduction-band bottom. No negative state was found to be stable in the gap.", "Counting from the valence-band top, the study from r²SCAN+rVV10's energies, in HSE06's gap of 1.5 eV, has (+1/0) at 0.16 eV. That puts (+1/0) 1.34 eV below HSE06's conduction-band bottom.", "At a charge of +2, with two unpaired electrons and 84% of the atoms' spin on one Ni, it has 6 Se at 2.53 to 2.56 Å. At a charge of +1, with one unpaired electron and 81% of the atoms' spin on one Ni, it has 4 Se at 2.30 to 2.36 Å. At a charge of 0, it has 4 Se at 2.32 Å and 1 W at 2.77 Å.", "The defect's own relaxation in DD-RSH-CAM gained 0.06 eV at +2, 0.23 eV at +1 and 0.38 eV at 0.", "The following capture's numbers are only for information, and aren't settled, since its level isn't. At a charge of +2 the defect can capture an electron from the conduction-band bottom, which frees 1.03 eV. Its luminescence isn't settled, since with the atoms held the charge of +1 came out below its relaxed state, so these numbers are only for information. The relaxation is −0.07 eV within the cell, and −0.08 eV with the correction for its size, which would put the emission's peak at 1.11 eV.", "Each layer's mean position in its plane was held, since in a supercell one defect can make whole layers slide, as it couldn't in a large crystal. Where Ni has a partly filled d or f shell, its levels are less sure, since its starting structures and spins come from semilocal functionals, and a hybrid too can misplace such a shell. No run was made at a negative charge, since the search stops where PBEsol shows no level of the defect's own for more electrons, so such a state isn't ruled out."]}, "run_times": ["HSE06 single point, with a search for lower states, in our DFT code, 2 runs (54 to 55 atoms): 255 to 353 s each on 8 vCPUs (AMD EPYC, Intel Xeon).", "HSE06 relaxation, with a search for lower states, in our DFT code, 5 runs (54 to 55 atoms): 285 to 2,596 s each on 8 vCPUs (AMD EPYC, Intel Xeon).", "HSE06 band edges of the host in our DFT code, 2 runs (6 atoms): 7 to 9 s each on 16 vCPUs (AMD EPYC).", "HSE06 relaxation of the host's own cell in our DFT code (6 atoms): 26 s on 8 vCPUs (Intel Xeon).", "DD-RSH-CAM single point, with a search for lower states, in our DFT code, 2 runs (54 to 55 atoms): 867 to 5,899 s each on 8 vCPUs (Intel Xeon).", "DD-RSH-CAM relaxation, with a search for lower states, in our DFT code, 5 runs (54 to 55 atoms): 228 to 2,869 s each on 8 vCPUs (AMD EPYC, Intel Xeon).", "DD-RSH-CAM band edges of the host in our DFT code, 2 runs (6 atoms): 6 to 12 s each on 16 vCPUs (AMD EPYC).", "DD-RSH-CAM relaxation of the host's own cell in our DFT code (6 atoms): 17 s on 8 vCPUs (Intel Xeon).", "HSE06 single point of a reference in our DFT code (1 atoms): 94 s on 8 vCPUs (AMD EPYC).", "r²SCAN+rVV10 single point, with a search for lower states, in our DFT code, 3 runs (54 to 55 atoms): 115 to 338 s each on 8 vCPUs (Intel Xeon).", "r²SCAN+rVV10 single point of a reference in our DFT code (1 atoms): 5 s on 8 vCPUs (AMD EPYC).", "G₀W₀ of the host in our DFT code (6 atoms): 10 s on 16 vCPUs (AMD EPYC).", "G₀W₀ of a doped supercell in our DFT code (55 atoms): 165 s on 16 vCPUs (Intel Xeon)."]}